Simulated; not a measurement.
{"formula": "Sn5S2Br6", "space_group": "C2/m", "property": "refractive index and optical absorption", "method": {"name": "r²SCAN+rVV10 by independent particles, moved to HSE06's gap, without excitons, local fields, phonons or spin–orbit coupling", "program": "dft", "known_error": "In our tests on 54 crystals with direct gaps over 1.2 eV, it missed the refractive index measured below the gap by 3% on average, while Abbe numbers were about a quarter too high, and absorption near the edge was often only half the measured."}, "notes": ["Local fields would lower the index and the absorption most for light polarised perpendicular to its layers. In our tests on four layered semiconductors, that index less the one within the layers was 0.2 to 0.6 too high, so a large birefringence may be half the real one, and a small one many times too small or of the wrong sign.", "The onsets share the error of HSE06's gap. In our tests on 150 semiconductors to which it gave 1 to 4 eV, HSE06 missed the measured gap by 0.3 eV on average, and was up to about 1 eV too narrow in ionic ones.", "Coordinates of k are in the reciprocal axes of the conventional cell.", "The remaining notes are on the crystal's structure and ground state.", "The gap in r²SCAN+rVV10 is typically 20 to 30% too narrow, by our tests."], "caution": "Some of these results are doubtful; see the notes after them.", "structure": {"cell": {"a": 13.469, "b": 4.192, "c": 13.818, "beta": 99.18}, "sites": [["Sn", "2a", 0, 0, 0], ["Sn", "4i", 0.1215, 0, 0.464], ["Sn", "4i", 0.2168, 0, 0.771], ["S", "4i", 0.2825, 0, 0.5994], ["Br", "4i", 0.1222, 0, 0.2001], ["Br", "4i", 0.3664, 0, 0.0577], ["Br", "4i", 0.4165, 0, 0.3442]], "relaxed_in": "r²SCAN+rVV10", "starting_structure": "a calculated one, made by putting other elements into a structure from the Materials Project or the Crystallography Open Database and relaxing it with the learned potential PET-OMat"}, "values": {"refractive_index_at_long_wavelengths": 2.61, "electronic_permittivity": 6.8, "refractive_index_at_589_nm": 2.88, "refractive_index_at_589_nm_by_polarisation": {"at 34° from c": 2.78, "along b": 2.92, "at 24° from a": 2.94}, "birefringence_at_long_wavelengths": 0.114, "birefringence_at_589_nm": 0.162, "abbe_number": null, "onset_of_direct_absorption_at_1_per_μm_eV": 2.5, "onset_above_band_gap_eV": 0.55, "onset_of_direct_absorption_at_10_per_μm_eV": 2.94, "direct_absorption_at_589_nm_per_μm": 0.037, "efficiency_of_an_ideal_solar_cell_0.5_μm_thick_by_direct_absorption_percent": 10.7}, "ground_state": {"method": "r²SCAN+rVV10", "program": "dft", "energy_above_hull_meV_per_atom": 12, "magnetic_order": "none"}, "notes_on_the_results": {"notes": ["Every transition is moved up by 0.43 eV, which makes the least direct gap 2.06 eV, as in HSE06. The band gap in HSE06 is 1.96 eV, and without phonons nothing is absorbed between the two.", "The transition across r²SCAN+rVV10's least direct gap, at the zone-boundary point k = (1, 0, 0), is forbidden or nearly so: its Kane energy 2|p|²/m is under 0.01 eV. The first transition at that point whose mean Kane energy is 1 eV or more lies 0.75 eV higher.", "Direct absorption that is under 1 per μm, but can still matter in a thick piece, begins at the least direct gap of 2.06 eV.", "Some polarisation reaches 1 per μm at 2.47 eV, and at 2.80 eV all of them do, a spread of 0.33 eV. The first polarisation lies at 12° from a and the last at 23° from c, 89° apart.", "Up to 9 eV, the mean ε₂, smoothed by 0.1 eV, has a peak of 12 at 4.7 eV.", "Light of 589 nm lies above the direct gap, so the index there is the real part of a complex one, which we haven't tested and which can change fast with the wavelength. The mean index rises by 0.3818 from 656 to 486 nm, for an Abbe number of 4.9, which doesn't count, since the crystal absorbs at or near those wavelengths.", "Sunlight (AM1.5G) offers 15.5 mA/cm² above the band gap of 1.96 eV, of which a film 500 nm thick on a mirror, with no reflection at its front, absorbs 7.1 by direct transitions. With only the radiative loss of a perfect absorber with that gap, a film's efficiency would be 10.7%.", "Spin–orbit coupling, which is left out, narrows the least direct gap by 0.05 eV, and may move the onsets by as much."]}, "run_times": {"this_property": ["HSE06 single point with band energies (13 atoms, 36 k-points, bands at 4 k-points): 21 s on 16 vCPUs (AMD EPYC).", "r²SCAN+rVV10 single point with independent-particle optics (13 atoms, 48 k-points, 24-point k-mesh for the optics, 130 bands, k·p interpolation between the k-points): 36 s on 4 vCPUs (AMD EPYC).", "r²SCAN+rVV10 single point with independent-particle optics (13 atoms, 48 k-points, 1 k-point for the optics, 25 empty bands): 19 s on 4 vCPUs (AMD EPYC).", "Together these used 9.3 vCPU-minutes."]}}